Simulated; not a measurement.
{"formula": "Cu3Al14S24", "space_group": "Cm", "property": "magnetic ground state among collinear orders", "method": {"name": "r²SCAN", "program": "dft", "known_error": "On metals with no moment on V to Ni or in an f shell in our tests, it told rightly whether a magnet has a net moment or is an antiferromagnet in 4 of 7, gave moments to 7 of 18 that have no magnetic order, and made weak magnets' moments several times too large. Its competing phases and elements may have used any of our builds. Put on one zero, their energies agreed within 0.13 meV per atom in nine of ten, but about one magnetic run in fifty ended in another state."}, "notes": ["The moments are spins alone, and a site's is that within a sphere whose radius is about 0.4 of its atom's shortest bond.", "A label such as Cu1 counts that element's sites, in the structure's order.", "r²SCAN can give a metal moments that are too large, or that the real one lacks, and can choose the wrong order."], "caution": "Some of these results are doubtful; see the notes after them.", "structure": {"cell": {"a": 12.093, "b": 7.053, "c": 17.252, "beta": 90.33}, "sites": [["Cu", "2a", 0, 0, 0], ["Cu", "2a", 0.3276, 0, 0.3386], ["Cu", "2a", 0.665, 0, 0.6762], ["Al", "2a", 0.1715, 0, 0.5501], ["Al", "2a", 0.3211, 0, 0.0858], ["Al", "2a", 0.337, 0, 0.7132], ["Al", "2a", 0.6561, 0, 0.0386], ["Al", "2a", 0.6607, 0, 0.4211], ["Al", "2a", 0.833, 0, 0.2147], ["Al", "2a", 0.9902, 0, 0.7554], ["Al", "2a", 0.9945, 0, 0.3732], ["Al", "4b", 0.0719, 0.2393, 0.2139], ["Al", "4b", 0.2489, 0.254, 0.8802], ["Al", "4b", 0.4096, 0.2393, 0.549], ["S", "2a", 0.1512, 0, 0.2929], ["S", "2a", 0.1747, 0, 0.7978], ["S", "2a", 0.3289, 0, 0.9572], ["S", "2a", 0.3296, 0, 0.4704], ["S", "2a", 0.4907, 0, 0.6264], ["S", "2a", 0.5014, 0, 0.1319], ["S", "2a", 0.659, 0, 0.2885], ["S", "2a", 0.6757, 0, 0.8024], ["S", "2a", 0.82, 0, 0.9627], ["S", "2a", 0.8393, 0, 0.4654], ["S", "2a", 0.9918, 0, 0.1352], ["S", "2a", 0.9971, 0, 0.6203], ["S", "4b", 0.0738, 0.2327, 0.4652], ["S", "4b", 0.089, 0.2574, 0.9598], ["S", "4b", 0.236, 0.2684, 0.1332], ["S", "4b", 0.2526, 0.2343, 0.6288], ["S", "4b", 0.4119, 0.2343, 0.7994], ["S", "4b", 0.4142, 0.2641, 0.2937]], "relaxed_in": "r²SCAN", "starting_structure": "a calculated one from the Materials Project"}, "values": {"magnetic_order": "antiferromagnetic", "kind_of_order_is_decided_in_this_method": true, "net_moment_μB_per_formula_unit": 0.0, "site_moments_μB": {"Cu1": [0.22, -0.22], "Cu3": [0.21, -0.21], "S3": [0.04, -0.04], "S8": [0.26, -0.26], "S14": [0.22, -0.22]}, "list_of_orders": [{"order": "the ground state's order (spins opposed in 1/3 of the Cu1–Cu3 pairs at 6.90 Å, all of the Cu3–Cu3 pairs at 7.00 Å, none at 7.05 Å and none of the Cu1–Cu3 pairs at 12.35 Å)", "energy_meV_per_magnetic_atom": -6.2}, {"order": "spins opposed in 1/3 of the Cu1–Cu3 pairs at 6.90 Å, all of the Cu3–Cu3 pairs at 7.00 Å, none at 7.05 Å and all of the Cu1–Cu3 pairs at 12.35 Å", "energy_meV_per_magnetic_atom": -5.8}, {"order": "spins opposed in half of the Cu3–Cu3 pairs at 7.00 Å and all at 7.05 Å (0.2 μB on only half of the Cu)", "energy_meV_per_magnetic_atom": -0.8}, {"order": "parallel spins", "energy_meV_per_magnetic_atom": 0}, {"order": "spins opposed in all of the Cu1–Cu3 pairs at 6.90 Å, none of the Cu3–Cu3 pairs at 7.00 Å, none at 7.05 Å and none of the Cu1–Cu3 pairs at 12.35 Å (0.2 μB on only half of the Cu)", "energy_meV_per_magnetic_atom": 8.1}]}, "ground_state": {"method": "r²SCAN", "program": "dft", "energy_above_hull_meV_per_atom": 56}, "notes_on_the_results": {"notes": ["By their coarse meshes of k-points, the list's energies can be several meV off.", "Spins are opposed in all of the Cu1–Cu3 pairs at 6.88 Å and in none at 6.91 Å. The spins form (100) layers 2.0 to 4.1 Å apart, two up and two down.", "This is the lowest state found from 11 collinear starts. The list's distances and energies, per magnetic atom, are from rougher runs with fewer k-points, on the structure relaxed from parallel spins. With the two compared states relaxed and with the full k-points, this state lies 8.7 meV per magnetic atom below parallel spins. The list leaves out further states, from −0.4 up. The atoms that count as magnetic here are 2/3 of the Cu.", "The ground state's Fermi level lies about 0.6 eV below a gap of about 1.5 eV, with 6 holes between them for every 82 atoms."]}}